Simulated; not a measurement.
{"formula": "Sc4SiAsS2", "space_group": "P2/m", "property": "relaxed structure and formation energy", "method": {"name": "r²SCAN", "program": "dft", "known_error": "On compounds other than oxides and halides in our tests, it missed measured formation enthalpies by 0.06 eV per atom and volumes by 1.6% on average. Its competing phases and elements may have used any of our builds. Put on one zero, their energies agreed within 0.13 meV per atom in nine of ten, but about one magnetic run in fifty ended in another state."}, "notes": ["A learned potential took the relaxation's first steps, and DFT finished it. No distortion of lower symmetry was looked for, except any that an order of spins or orbitals brings, so the crystal may be unstable against one.", "The hull is built from a list of measured and predicted phases of these elements, in the same method. Most of those were relaxed by a learned potential and then loosely by DFT, which in a few left the potential's cell as it was.", "In our tests the cohesive energies of 22 transition metals missed by 0.4 eV per atom on average, and a compound carries its elements' errors in proportion.", "The states at the Fermi level are averaged over about 0.1 eV.", "A label such as Sc1 counts that element's sites, in the structure's order.", "The formation energy is relative to hcp Sc (ferromagnetic in r²SCAN, unlike the real metal; the moments lower that metal by about 40 meV per Sc atom), diamond Si, black As (not its usual form) and orthorhombic S₈.", "Our list of phases has no other structure of this formula, so none was compared."], "values": {"formation_energy_eV_per_atom": -1.665, "energy_above_hull_meV_per_atom": 26, "cohesive_energy_eV_per_atom": 5.36, "band_gap_eV": 0.0, "states_at_fermi_level_per_eV_per_atom": 0.23, "unenhanced_sommerfeld_coefficient_mJ_per_K2_per_mol_of_atoms": 0.55, "density_g_per_cm3": 3.75, "volume_Å3_per_atom": 19.22, "magnetic_order": "none", "dimensions_of_bonding": 3, "is_polar": false, "nearest_neighbours_Å": {"Sc–Si": 2.65, "Sc–S": 2.67, "Sc–As": 2.68}, "neighbours": {"Sc1": "1 Si at 2.65 Å, 3 S (2 at 2.68 and 1 at 2.71 Å) and 2 As at 2.68 Å", "Sc2": "2 Si at 2.66 Å, 3 S (1 at 2.67 and 2 at 2.69 Å) and 1 As at 2.69 Å", "Si": "6 Sc (2 at 2.65 and 4 at 2.66 Å) [octahedron]", "As": "6 Sc (4 at 2.68 and 2 at 2.69 Å)", "S1": "6 Sc (2 at 2.67 and 4 at 2.68 Å)", "S2": "6 Sc (4 at 2.69 and 2 at 2.71 Å)"}, "shortest_distances_of_other_pairs_Å": {"Sc–Sc": 3.74, "Si–Si": 3.78}, "lowest_mixture_of_other_formulas": [{"formula": "Sc4SiS3", "space_group": "I4/mmm", "share_of_atoms": 0.5, "formation_energy_eV_per_atom": -1.817, "structure_is_by_analogy": true}, {"formula": "Sc3As2S", "space_group": "Immm", "share_of_atoms": 0.375, "formation_energy_eV_per_atom": -1.797, "structure_is_from": "OQMD"}, {"formula": "ScSi", "space_group": "Cmcm", "share_of_atoms": 0.125, "formation_energy_eV_per_atom": -0.87, "structure_is_from": "the Materials Project"}], "energy_above_that_mixture_meV_per_atom": 26}, "structure": {"cell": {"a": 6.561, "b": 3.777, "c": 6.579, "beta": 109.36}, "sites": [["Sc", "2m", 0.2465, 0, 0.7527], ["Sc", "2n", 0.2465, 0.5, 0.248], ["Si", "1a", 0, 0, 0], ["As", "1e", 0.5, 0.5, 0], ["S", "1f", 0, 0.5, 0.5], ["S", "1g", 0.5, 0, 0.5]], "relaxed_in": "r²SCAN", "before_relaxation": {"source": "a calculated one from the Alexandria database", "space_group": "P2/m", "cell": {"a": 6.553, "b": 3.779, "c": 6.582, "beta": 109.27}, "sites": [["Sc", "2m", 0.246, 0, 0.7506], ["Sc", "2n", 0.2469, 0.5, 0.2496], ["Si", "1a", 0, 0, 0], ["As", "1e", 0.5, 0.5, 0], ["S", "1f", 0, 0.5, 0.5], ["S", "1g", 0.5, 0, 0.5]]}}, "notes_on_the_results": {"notes": ["Through its 2 As and 3 S, Sc1 shares edges with 8 Sc, and corners with 9 Sc (Sc–S/As–Sc 89 to 180°). Through its 1 As and 3 S, Sc2 shares edges with 5 Sc, and corners with 10 Sc (Sc–S/As–Sc 89 to 180°). That count leaves out Si.", "No lower state came from starting with parallel spins."]}, "run_times": {"relaxation_and_ground_state": ["The learned potential PET-MAD, first guess at the structure, which DFT may not use (8 atoms): 14 s on 4 vCPUs (AMD EPYC).", "r²SCAN single point, 4 runs (8 atoms): from 11 s (54 k-points, spin-polarised) to 15 s (224 k-points, spin-polarised, light settings) on 4 vCPUs (AMD EPYC), summing to 50 s.", "r²SCAN single point (8 atoms, 616 k-points): 9 s on 16 vCPUs (AMD EPYC).", "r²SCAN relaxation (8 atoms, 250 k-points, 5 steps): 12 s on 16 vCPUs (AMD EPYC).", "r²SCAN single point with band energies (8 atoms, 288 k-points, bands at 394 k-points): 10 s on 16 vCPUs (AMD EPYC).", "Together these used 13 vCPU-minutes."]}}